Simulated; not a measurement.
{"formula": "Ra2PbTeO6", "space_group": "Fm-3m", "property": "electric field gradients and quadrupole couplings", "method": {"name": "r²SCAN", "program": "dft", "known_error": "In our tests on 74 crystals, 83 quadrupole couplings of various elements lay typically 10% from the measured ones, and within 25% four times in five, though small ones can be far off."}, "notes": ["The gradients are for atoms at rest. Vzz is the tensor's principal value of largest size. A coupling is the size of eQVzz/h, for the isotope's tabulated quadrupole moment Q (Stone, IAEA, INDC(NDS)-0833, 2021).", "Spin–orbit coupling is left out, which can move the gradients at and beside Pb and Te. In our tests it moved some heavy elements' by next to nothing, and Bi's in Bi₂Se₃ by over half.", "The remaining notes are on the crystal's structure and ground state.", "Nearly all the compounds of Ra from which the hull is built are copies of like elements' compounds, so a missing competing phase is likelier than usual.", "The gap in r²SCAN is typically 20 to 30% too narrow, by our tests.", "With spin–orbit coupling a gap in r²SCAN is usually too narrow, so it needn't be nearer the real one than the gap without."], "values": {"sites": {"Ra": {"Vzz_1e21_V_per_m2": 0.0}, "Pb": {"Vzz_1e21_V_per_m2": 0.0}, "Te": {"Vzz_1e21_V_per_m2": 0.0}, "O": {"Vzz_1e21_V_per_m2": 11.2, "asymmetry": 0.0, "Vzz_axis": "along ⟨100⟩ (towards a neighbouring Te)", "isotope": "17O", "quadrupole_coupling_size_MHz": 6.91, "highest_NQR_line_MHz": 2.07}}}, "structure": {"cell": {"a": 8.754}, "sites": [["Ra", "8c", 0.25, 0.25, 0.25], ["Pb", "4a", 0, 0, 0], ["Te", "4b", 0.5, 0.5, 0.5], ["O", "24e", 0.278, 0, 0]], "relaxed_in": "r²SCAN", "starting_structure": "a guess, made by putting other elements into another crystal's structure, with its cell estimated from like compounds, by learned potentials and a fit to DFT's volumes"}, "ground_state": {"method": "r²SCAN", "program": "dft", "energy_above_hull_meV_per_atom": 0, "magnetic_order": "none"}, "notes_on_the_results": {"notes": ["Among the atoms of O, Vzz lies along 3 different directions.", "By Löwdin's projections, O's p orbital along the axis of Vzz holds 1.48 electrons, and the two across it 1.79 each on average. These counts move charge from anions to cations, so they compare only between sites with like neighbours, and to about 0.03 electron. In our tests such counts followed large changes of a gradient, but not always those of about 10%."]}, "run_times": {"this_property": ["r²SCAN single point with electric field gradients (10 atoms, 6×6×6 k-mesh): 5 s on 4 vCPUs (Intel Xeon).", "r²SCAN single point (10 atoms, 6×6×6 k-mesh): 6 s on 4 vCPUs (Intel Xeon).", "Together these used 44 vCPU-seconds."]}}